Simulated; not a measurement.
{"formula": "Au5Zn2In", "space_group": "Cmmm", "property": "Bader charges", "method": {"name": "r²SCAN, with Bader's analysis of the density", "program": "our DFT code", "known_error": "In our tests on over 100 crystals, our DFT code's and VASP's mean charges of an element differed by 0.01 e in the median, and by about 0.3 e at most, in perchlorates, where our DFT code's match a calculation with all the electrons."}, "notes": ["Sites are numbered by element in the order of the structure's list, and are given only where an element's atoms differ by 0.05 e or more.", "A Bader charge is not an oxidation state: in a salt it's usually smaller, and in an alloy it also counts how the atoms share the space.", "Our own script averages the atoms' charges, and gives any maximum of the density on a bond between two like atoms of a non-metal or metalloid to those atoms.", "Electrons between the atoms, as in an electride, count as an atom's unless the density has a maximum there.", "The values leave out spin–orbit coupling."], "structure": {"cell": {"a": 7.362, "b": 8.545, "c": 8.754}, "sites": [["Au", "4g", 0.3, 0, 0], ["Au", "4h", 0.303, 0, 0.5], ["Au", "4k", 0, 0, 0.2266], ["Au", "8m", 0.25, 0.25, 0.2349], ["Zn", "4i", 0, 0.2201, 0], ["Zn", "4l", 0, 0.5, 0.2462], ["In", "4j", 0, 0.207, 0.5]], "relaxed_in": "r²SCAN", "starting_structure": "a calculated one from the Alexandria database"}, "values": {"mean_charges_e": {"Au": -0.43, "Zn": 0.66, "In": 0.83}, "charges_of_unlike_sites_e": {"Au1": -0.39, "Au2": -0.58, "Au3": -0.31, "Au4": -0.44}, "mean_basin_volumes_Å3": {"Au": 19.8, "Zn": 11.5, "In": 16.0}}, "ground_state": {"method": "r²SCAN", "program": "our DFT code", "energy_above_hull_meV_per_atom": 34, "magnetic_order": "none"}, "run_times": {"this_property": ["Our DFT code, r²SCAN single point with Bader charges (16 atoms, 360 k-points): 30 s on 16 vCPUs (Intel Xeon)."]}}